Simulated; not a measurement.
{"formula": "SmIr3B2", "space_group": "P6/mmm", "property": "optical response and colour of a metal", "method": {"name": "r²SCAN", "program": "our DFT code", "known_error": "In our tests on 21 metals, its reflectance near 633 nm missed the measured one by 4 percentage points in the median, but by 19 to 28 in copper, TiN and AuAl₂, and in an earlier test by 38 in VN."}, "notes": ["The spectrum is that of independent particles, without local fields or spin–orbit coupling. The free electrons' damping isn't calculated, but taken as 0.1 eV. The transitions between bands are smeared by 0.1 eV, and their lifetimes, which would smooth peaks and dips, are left out.", "A reflectance is a flat surface's at normal incidence, and the colour is that of its mirror reflection in daylight. They and ε are means over polarisations. The film is free-standing and has that mean ε, and the sunlight is AM1.5G. The sphere is far smaller than the wavelength, and a value for a range is a mean over photon energy. The dip is the lowest clear local minimum from 390 to 750 nm, and its place is only rough.", "The 4f electrons of Sm are held in the core, so every transition from or to them is missing.", "The lowest plasmon is taken as the first energy at which ε₁ rises through zero with an ε₂ under 2, or under 5 if that zero is sharp. The strongest peak of energy loss can lie far higher. Over 8 eV ε₁ often grazes zero, so the plasmon can be many eV wide, and another zero could have counted. Its energy hasn't been tested against measurement.", "The remaining notes are on the crystal's structure and ground state.", "Sm is calculated as trivalent, with its 4f electrons held in the core, so their moment and levels are left out. Its PAW file is pslibrary's, regenerated with an added f projector that was set by agreement with VASP.", "The ground state's values with spin–orbit coupling are our DFT code's without it, plus the changes that VASP finds in r²SCAN, since our DFT code can't add it with our PAW files that hold 4f electrons in the core."], "values": {"unscreened_plasma_energy_of_free_electrons_eV": 4.35, "least_unscreened_plasma_energy_over_polarisations_eV": 3.43, "polarisation_of_plasmon_and_onset": "along c", "lowest_plasmon_eV": 19.53, "interband_onset_eV": null, "reflectance_percent": {"450 nm": 47, "550 nm": 56, "633 nm": 55, "650 nm": 54}, "permittivity_at_633_nm": {"ε1": 9.7, "ε2": 21}, "dip_in_reflectance": {"wavelength_nm": 430, "reflectance_percent": 44}, "interband_ε2": {"0.5 eV": 44, "0.75 eV": 42, "1 eV": 24, "1.25 eV": 18, "1.5 eV": 21, "2 eV": 22, "3 eV": 18, "5 eV": 11}, "colour_CIELAB": {"L*": 79, "a*": -1, "b*": 8, "C*": 8}, "sunlight_absorbed_by_an_opaque_piece_percent": 44, "daylight_through_a_10_nm_film_percent": 21, "width_of_hyperbolic_range_eV": 0.0, "absorption_of_a_small_sphere_in_water_um2_per_um3": {"400 to 700 nm": 14, "700 to 1350 nm": 4.8}, "mean_interband_ε2_from_800_to_2500_nm": 29}, "structure": {"cell": {"a": 5.48, "c": 3.127}, "sites": [["Sm", "1a", 0, 0, 0], ["Ir", "3g", 0.5, 0, 0.5], ["B", "2c", "1/3", "2/3", 0]], "relaxed_in": "r²SCAN", "starting_structure": "a calculated one from the Materials Project"}, "ground_state": {"method": "r²SCAN", "program": "our DFT code", "energy_above_hull_meV_per_atom": 20, "magnetic_order_without_4f_moments": "none"}, "notes_on_the_results": {"notes": ["The free electrons' plasma energy is 4.35 eV (3.4 across c and 5.8 along c). The plasmon is given for light polarised along c, where the crystal conducts best. That polarisation's ε₁ first rises through zero at 2.84 eV, but with an ε₂ of 6.2 that is too damped to count as a plasmon. The lowest zero that is sharp, or has little loss, is the plasmon at 19.53 eV.", "Up to 8 eV, the mean ε₂ of the transitions between bands has local peaks of 25 at 2.1 eV and 11 at 4.9 eV. For light polarised along c, the ε₂ of the transitions between bands is already over 1 at 0.3 eV, the lowest energy that is looked at, so no onset is given. A clear window, in which it stays under 1 just above the plasmon, is looked for only where the plasmon lies under 5 eV.", "At 633 nm, by axis, ε is 19 + 22i across c and −9.2 + 18i along c. Depending on the polarisation, it reflects 51% across c and 64% along c, a contrast of 13 points.", "Between 0.5 and 5 eV, a small sphere of it in water absorbs with its most prominent peak at 2.78 eV, where its cross-section for each volume is 21 μm² per μm³ and ε is −1.3 + 6.7i for the polarisation that absorbs most. By 5 eV that cross-section has risen further, to 44. The sphere's plasmon needs ε₁ near −3.5 and a small ε₂.", "From 0.54 eV to 2.84 eV, ε₁ is negative for one polarisation and positive for another, and that is the widest of several such stretches. But to count as hyperbolic it has to be larger in size than ε₂ in both, and no such range is 0.05 eV wide. Within that stretch it comes nearest at 1.29 eV, where ε is 11 + 20i across c and −11 + 17i along c."]}, "run_times": {"this_property": ["Our DFT code, r²SCAN single point with independent-particle optics (6 atoms, 896 k-points, 46 empty bands): 11 min on 4 vCPUs (AMD EPYC)."]}}